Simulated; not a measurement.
{"formula": "La3Au4Al7", "space_group": "C2/m", "property": "electric field gradients and quadrupole couplings", "method": {"name": "r²SCAN", "program": "dft", "known_error": "These runs use's own PAW data, which differ from the ground state's."}, "notes": ["The gradients are for atoms at rest. Vzz is the tensor's principal value of largest size. A coupling is the size of eQVzz/h, for the isotope's tabulated quadrupole moment Q (Stone, IAEA, INDC(NDS)-0833, 2021). A site's number counts its element's sites in the structure's order.", "Spin–orbit coupling is left out, which can move the gradients at and beside Au. In our tests it moved some heavy elements' by next to nothing, and Bi's in Bi₂Se₃ by over half."], "caution": "Some of these results are doubtful; see the notes after them.", "structure": {"cell": {"a": 16.419, "b": 4.428, "c": 9.867, "beta": 126.01}, "sites": [["La", "2a", 0, 0, 0], ["La", "4i", 0.3119, 0, 0.315], ["Au", "4i", 0.1287, 0, 0.8534], ["Au", "4i", 0.3451, 0, 0.7175], ["Al", "2c", 0, 0, 0.5], ["Al", "4i", 0.152, 0, 0.4229], ["Al", "4i", 0.3258, 0, 0.9702], ["Al", "4i", 0.4999, 0, 0.2878]], "relaxed_in": "r²SCAN", "starting_structure": "a calculated one from the Alexandria database"}, "values": {"sites": {"La1": {"Vzz_1e21_V_per_m2": -4.01, "asymmetry": 0.71, "isotope": "139La", "quadrupole_coupling_size_MHz": 20.0, "highest_NQR_line_MHz": 4.05}, "La2": {"Vzz_1e21_V_per_m2": 8.41, "asymmetry": 0.71, "isotope": "139La", "quadrupole_coupling_size_MHz": 41.9, "highest_NQR_line_MHz": 8.5}, "Au1": {"Vzz_1e21_V_per_m2": 14.2, "asymmetry": 0.0, "Vzz_axis": "at 69° to its shortest bond (to Al)", "isotope": "197Au", "quadrupole_coupling_size_MHz": 188, "highest_NQR_line_MHz": 94.1}, "Au2": {"Vzz_1e21_V_per_m2": 7.15, "asymmetry": 0.53, "Vzz_axis": "at 72° to its shortest bond (to Al)", "isotope": "197Au", "quadrupole_coupling_size_MHz": 94.5, "highest_NQR_line_MHz": 49.4}, "Al1": {"Vzz_1e21_V_per_m2": -1.76, "asymmetry": 0.13, "isotope": "27Al", "quadrupole_coupling_size_MHz": 6.25, "highest_NQR_line_MHz": 1.87}, "Al2": {"Vzz_1e21_V_per_m2": 2.74, "asymmetry": 0.59, "isotope": "27Al", "quadrupole_coupling_size_MHz": 9.73, "highest_NQR_line_MHz": 2.75}, "Al3": {"Vzz_1e21_V_per_m2": 0.8, "asymmetry": 0.15, "isotope": "27Al", "quadrupole_coupling_size_MHz": 2.85, "highest_NQR_line_MHz": 0.851}, "Al4": {"Vzz_1e21_V_per_m2": 1.34, "asymmetry": 0.89, "isotope": "27Al", "quadrupole_coupling_size_MHz": 4.75, "highest_NQR_line_MHz": 1.28}}}, "ground_state": {"method": "r²SCAN", "program": "dft", "energy_above_hull_meV_per_atom": 62, "magnetic_order": "none"}, "notes_on_the_results": {"notes": ["By Löwdin's projections in the DFT code, Au1's d orbitals hold 9.53 electrons, and dxy + dx²−y² − (dxz + dyz)/2 − dz² is −0.02, with z along the axis of Vzz; Au2's d orbitals hold 9.51 electrons, and dxy + dx²−y² − (dxz + dyz)/2 − dz² is −0.03, with z along the axis of Vzz. These counts move charge from anions to cations, so they compare only between sites with like neighbours, and to about 0.03 electron. A positive imbalance makes Vzz more positive, but uneven p orbitals, which aren't counted, often outweigh it.", "The gradient at Au1 and Au2 is less sure than the known error says. Those of linear gold(I) were 11 to 38% too small, and those of square-planar gold(III) up to 1.9 mm/s off, most of all where the measured one is near zero.", "At La1, La2, Al1, Al2, Al3 and Al4, a coarser mesh of k-points may change the gradient by up to a quarter, or by 0.04 × 10²¹ V/m² where it is small.", "Where the asymmetry is near 1, Vzz's sign and axis say little."]}, "run_times": {"this_property": ["r²SCAN single point with electric field gradients (14 atoms, 675 k-points): 2.6 min on 4 vCPUs (Intel Xeon).", "r²SCAN single point with electric field gradients on a coarser k-mesh as a check (14 atoms, 324 k-points): 96 s on 4 vCPUs (Intel Xeon).", "r²SCAN single point (14 atoms, 324 k-points): 19 s on 16 vCPUs (AMD EPYC).", "Together these used 22 vCPU-minutes."]}}